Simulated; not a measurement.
{"material": "amorphous In₅₇Ga₃₃Al₁₀ oxide", "nominal_atomic_percent": {"Al": 4.0, "Ga": 13.2, "In": 22.8, "O": 60.0}, "how_its_cells_were_made": "The learned potential PET-MAD-S 1.6 cooled 6 melts of about 100 atoms (starting temperature 3100 to 3400 K) at 68 to 75 K/ps, with its pressure corrected to DFT's, to 45% of their starting temperature, and then to 300 K in a few ps. VASP, in r²SCAN+rVV10 without spin, then relaxed each glass's atoms and volume at 0 K. Springs kept the hot anions from pairing. So fast a quench leaves more disorder than a real glass has, and the composition may really crystallise or unmix.", "cell": "Number 2 of 6. One cell's values scatter about the glass's.", "atoms_in_the_cell": {"Al": 4, "Ga": 13, "In": 23, "O": 60}, "structure": {"method": "A learned potential's quench, last relaxed in r²SCAN+rVV10 by our DFT code.", "cubic_cell_side_angstrom": 10.884, "positions_angstrom": {"Al": [[5.36, 2.17, 3.3], [6.35, 9.25, 9.34], [8.18, 9.52, 3.64], [9.33, 8.36, 9.48]], "Ga": [[5.66, 7.91, 6.53], [6.5, 6.5, 10.06], [5.22, 10.51, 4.82], [8.53, 10.27, 0.57], [6.69, 3.9, 8.89], [3.49, 5.3, 2.51], [9.6, 5.4, 10.06], [6.02, 7.24, 2.51], [4.0, 7.85, 0.48], [3.52, 2.52, 5.63], [9.02, 4.62, 7.15], [7.86, 2.3, 5.78], [10.5, 4.73, 2.02]], "In": [[5.95, 4.77, 5.26], [0.6, 5.45, 4.91], [3.15, 9.5, 9.09], [1.89, 2.53, 2.63], [9.79, 2.46, 10.23], [3.65, 10.39, 1.87], [0.52, 10.72, 8.03], [1.93, 5.21, 10.81], [0.42, 9.26, 4.61], [5.53, 1.02, 7.71], [8.48, 6.73, 4.74], [10.08, 7.49, 1.77], [8.33, 10.04, 6.6], [3.09, 1.88, 10.26], [3.25, 7.3, 4.95], [0.88, 6.96, 7.72], [3.65, 5.22, 8.03], [0.98, 3.31, 7.85], [0.59, 10.51, 1.65], [6.3, 1.59, 0.06], [10.84, 1.8, 5.14], [7.42, 4.55, 1.87], [9.06, 1.53, 2.65]], "O": [[4.12, 6.92, 6.84], [1.52, 5.11, 6.84], [1.75, 2.39, 6.08], [9.8, 6.06, 6.33], [10.07, 4.24, 8.62], [5.35, 2.46, 9.15], [4.88, 8.58, 1.95], [1.22, 7.59, 5.54], [7.29, 3.88, 7.05], [0.47, 3.81, 3.52], [1.98, 9.68, 3.08], [7.53, 5.01, 3.89], [6.33, 6.13, 1.03], [5.39, 5.22, 9.18], [4.39, 0.87, 6.0], [6.31, 2.63, 4.73], [0.11, 10.78, 5.99], [9.81, 0.79, 0.66], [7.75, 2.88, 10.19], [3.71, 2.78, 3.78], [4.99, 10.32, 8.86], [4.61, 8.83, 5.2], [9.55, 9.62, 8.29], [10.31, 6.95, 9.28], [4.48, 0.86, 0.5], [4.36, 3.95, 6.43], [2.51, 3.62, 9.28], [6.71, 8.99, 7.56], [10.72, 1.69, 8.57], [7.88, 5.41, 9.31], [5.14, 7.97, 9.91], [9.12, 3.38, 1.89], [1.99, 1.07, 1.08], [6.24, 2.75, 1.89], [9.16, 8.8, 5.09], [7.5, 1.03, 7.1], [6.76, 6.6, 5.94], [2.36, 6.43, 9.18], [3.54, 6.21, 0.92], [2.87, 3.87, 1.43], [6.98, 10.07, 4.87], [7.18, 10.62, 10.3], [2.38, 0.55, 8.84], [9.85, 9.0, 0.21], [10.09, 9.34, 2.83], [2.44, 5.75, 3.93], [8.83, 1.13, 4.64], [9.06, 5.81, 0.95], [4.96, 6.04, 3.53], [1.54, 8.91, 8.02], [4.93, 0.46, 3.24], [0.29, 1.17, 3.17], [0.78, 6.18, 1.42], [9.57, 3.21, 6.02], [2.76, 9.2, 0.25], [7.88, 10.67, 2.25], [7.65, 8.06, 9.88], [7.65, 7.92, 3.02], [0.05, 4.06, 0.13], [10.09, 6.22, 3.48]]}}, "density": {"method": "The volume that VASP's r²SCAN+rVV10 gave after the learned potential's quench.", "known_error": "It was 4% from the measured density (root mean square) in 45 oxide glasses and dense films.", "g_per_cm3": 5.94}, "thermal_conductivity": {"method": "Calculated by the harmonic theory of Allen and Feldman, in r²SCAN+rVV10 without spin, by our plane-wave PAW DFT code. That relaxed the cell's atoms again at its volume, to 0.003 eV/Å, and found its force constants by perturbation theory, at 500 eV and Γ. They were interpolated to 4×4×4 wavevectors, with the long-ranged forces of the Born charges. A mode's diffusivity sums its couplings to the others by the heat flux, and we gave that sum's delta function a Gaussian's standard deviation of 1.1 meV, which is four spacings of the lower half of the modes. The modes have Bose–Einstein statistics, and the structure is frozen at every temperature. Anharmonicity, the long free paths of sound waves, any electrons' heat and a film's interfaces are left out.", "known_error": "It usually reads low, and it failed its check on films. For about 55 bulk oxide glasses at room temperature, it gave a median 0.8 of the measured value, and 0.65 to 1.1 for eight in ten. About a quarter of those were measured as diffusivities, which we multiplied by our own heat capacities. For 19 oxide and nitride films the median was 0.8 too, but that range was 0.5 to 1.6, and it predicted the changes between one laboratory's films no better than assuming none. In–Zn and In–Ga–Zn oxides read 0.45 to 0.75, and no oxide of Hf or Zr could be checked. Other temperatures are nearly unchecked, and the cold values can be much lower still, as Si₃N₄'s was at 100 K.", "at_300_k_w_per_m_k": 0.755, "along_x_y_and_z_at_300_k_w_per_m_k": [0.733, 0.82, 0.713], "by_temperature_w_per_m_k": {"100 K": 0.432, "150 K": 0.561, "200 K": 0.65, "250 K": 0.712, "300 K": 0.755, "400 K": 0.809, "500 K": 0.838, "600 K": 0.855}}, "dielectric_response": {"method": "Perturbation theory in r²SCAN+rVV10 by our DFT code, on a shifted 2×2×2 mesh, with the ions' part from the harmonic modes at Γ. One soft mode can dominate that part in a cell.", "known_error": "These weren't themselves checked against measurements. In 356 oxide cells both constants were a median 2% above those of a method in VASP, whose static constant erred by about 25% against measured oxides. That one was 1.6 to 1.8 times too high for five of nine films with much La or Zr, and only 0.4 to 0.6 of the four highest measured constants, those of Nb₂O₅, SrTa₂O₆, LaLuO₃ and a bismuth borate.", "electronic_dielectric_constant": 3.99, "static_dielectric_constant": 13.9, "mean_born_charges_e": {"Al": 2.88, "Ga": 2.93, "In": 3.21, "O": -2.06}}, "run_times": ["r²SCAN+rVV10 relaxation, perturbation theory with a field and Allen–Feldman sums in our DFT code (100 atoms): 634 s on 16 vCPUs (AMD EPYC)."]}